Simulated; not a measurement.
{"formula": "InGa3O6", "space_group": "P-1", "property": "quasiparticle band gap", "method": {"name": "G₀W₀ from r²SCAN, without phonons or spin–orbit coupling, but for the values that name the coupling", "program": "dft", "known_error": "In our tests on 25 oxides such as SnO₂, CaO and LaAlO₃, G₀W₀ from r²SCAN missed 12 measured band gaps by 0.4 eV on average, either way, and lay 0.3 above 13 edges of absorption."}, "notes": ["For the gap with spin–orbit coupling, each band edge is moved as the coupling moves it in r²SCAN.", "Excitons absorb light below this gap: by some tens of meV in a covalent semiconductor, by up to several tenths of an eV in an oxide, and by 1 to 4 eV where molecular ions or separate groups, such as NO₂⁻ or VO₄³⁻, hold them.", "The DFT code gives the quasiparticle levels, and our own scripts extrapolate them in plane waves and k-points and interpolate them onto a denser mesh of k-points.", "Coordinates of k are in the reciprocal axes of the conventional cell."], "caution": "Some of these results are doubtful; see the notes after them.", "values": {"band_gap_eV": 4.37, "gap_type": "indirect, but nearly direct", "valence_top_at": "near k = (0.25, 0.57, 0.5)", "conduction_bottom_at": "Γ", "least_direct_gap_eV": 4.41, "least_direct_gap_at": "Γ", "numerical_error_eV": 0.08, "quasiparticle_weight_at_valence_top": 0.77, "quasiparticle_weight_at_conduction_bottom": 0.84, "gap_between_the_same_states_in_r²SCAN_eV": 2.65, "gap_between_the_same_states_with_bare_exchange_eV": 12.2, "band_gap_with_spin_orbit_eV": 4.37, "least_direct_gap_with_spin_orbit_eV": 4.41}, "measured": ["Measured on (In0.25Ga0.75)2O3 (alloy): band gap 4.55 eV (film).", "Measured on In0.5Ga1.5O3 (alloy, monoclinic beta-Ga2O3 type (dominant), C2/m): band gap 4.55 eV (film).", "Measured on (In0.25Ga0.75)2O3 (alloy): band gap 4.55 eV (PLD film)."], "structure": {"cell": {"a": 6.289, "b": 6.498, "c": 6.677, "alpha": 72, "beta": 61.95, "gamma": 75.79}, "sites": [["In", "2i", 0.0768, 0.3118, 0.195], ["Ga", "2i", 0.1081, 0.1729, 0.7089], ["Ga", "2i", 0.4052, 0.8117, 0.2941], ["Ga", "2i", 0.4222, 0.6883, 0.8169], ["O", "2i", 0.0628, 0.6664, 0.0614], ["O", "2i", 0.1295, 0.9665, 0.2635], ["O", "2i", 0.2392, 0.3233, 0.4042], ["O", "2i", 0.3013, 0.6778, 0.6035], ["O", "2i", 0.3683, 0.0101, 0.7688], ["O", "2i", 0.4555, 0.3527, 0.9321]], "relaxed_in": "r²SCAN", "starting_structure": "an ordered model of a disordered alloy, made by putting other elements into a structure from the Materials Project or the Crystallography Open Database and relaxing it with the learned potential PET-OMat"}, "ground_state": {"method": "r²SCAN", "program": "dft", "energy_above_hull_meV_per_atom": 12, "band_gap_eV": 2.64, "magnetic_order": "none"}, "notes_on_the_results": {"notes": ["Other k-points, in another valley or along a flat band, lie so near an edge in energy that whether the gap is direct is too close to tell. Taken at face value, the valence band is about as high at a point near k = (0.33, 0.1, 0.17) as at a point near k = (0.25, 0.57, 0.5).", "In r²SCAN the valence-band top is at a point near k = (0.33, 0.1, 0.17), where G₀W₀'s band is too near its own top to tell which is higher.", "On 32 k-points, with the screening and the empty bands cut off at 100 eV, G₀W₀'s gap is an unconverged 3.95 eV. Extrapolating the mesh, from 12 and 32 points, changes that by 0.00 eV. Extrapolating the basis, by runs with harder PAW files and cutoffs of up to 260 eV on a coarser mesh, and by a remainder that is fitted to higher cutoffs in small cells, changes it by +0.41 eV. An edge lies between the mesh's points, where the correction is interpolated. The numerical error is about ±0.08 eV, mostly from the basis.", "Spin–orbit coupling changes r²SCAN's gap by under 0.02 eV."]}, "run_times": {"this_property": ["G₀W₀@r²SCAN quasiparticle energies with their ground state, 3 runs (20 atoms): from 17 s (4 k-points, 604 bands, 100 eV screening cutoff) to 43 s (4 k-points, 676 bands, 105 eV screening cutoff) on 4 vCPUs (AMD EPYC), summing to 92 s.", "G₀W₀@r²SCAN quasiparticle energies with their ground state, 3 runs (20 atoms): from 25 s (4 k-points, 1,214 bands, 165 eV screening cutoff) to 75 s (4 k-points, 2,285 bands, 260 eV screening cutoff) on 16 vCPUs (AMD EPYC), summing to 2.2 min.", "r²SCAN single point with band energies (20 atoms, 48 k-points, bands at 17 k-points): 6 s on 16 vCPUs (AMD EPYC).", "r²SCAN single point with band energies (20 atoms, 48 k-points, bands at 1 k-point): 13 s on 4 vCPUs (AMD EPYC).", "r²SCAN+SOC single point with band energies (20 atoms, 48 k-points, with a search for the band edges over many further k-points): 22 s on 16 vCPUs (AMD EPYC).", "Together these used 50 vCPU-minutes."]}}